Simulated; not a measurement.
{"material": "amorphous Hf₉₅Al₅ oxide", "nominal_atomic_percent": {"Al": 1.68, "Hf": 31.93, "O": 66.39}, "how_its_cells_were_made": "The learned potential PET-MAD-S 1.6 cooled 6 melts of about 101 atoms (starting temperature 4300 to 4500 K) at 94 to 98 K/ps, with its pressure corrected to DFT's, to 45% of their starting temperature, and then to 300 K in a few ps. VASP, in r²SCAN+rVV10 without spin, then relaxed each glass's atoms and volume at 0 K. Springs kept the hot anions from pairing. So fast a quench leaves more disorder than a real glass has, and the composition may really crystallise or unmix.", "cells": 6, "density": {"method": "The volume that VASP's r²SCAN+rVV10 gave after the learned potential's quench.", "known_error": "It was 4% from the measured density (root mean square) in 45 oxide glasses and dense films.", "g_per_cm3": 9.19}, "thermal_conductivity": {"method": "Calculated by the harmonic theory of Allen and Feldman, in r²SCAN+rVV10 without spin, by our plane-wave PAW DFT code. That relaxed each cell's atoms again at its volume, to 0.003 eV/Å, and found its force constants by perturbation theory, at 500 eV and Γ. They were interpolated to 4×4×4 wavevectors, with the long-ranged forces of the Born charges. A mode's diffusivity sums its couplings to the others by the heat flux, and we gave that sum's delta function a Gaussian's standard deviation of 1.1 to 1.2 meV, which is four spacings of the lower half of the modes. The modes have Bose–Einstein statistics, and the structure is frozen at every temperature. Anharmonicity, the long free paths of sound waves, any electrons' heat and a film's interfaces are left out.", "known_error": "It usually reads low, and it failed its check on films. For about 55 bulk oxide glasses at room temperature, it gave a median 0.8 of the measured value, and 0.65 to 1.1 for eight in ten. About a quarter of those were measured as diffusivities, which we multiplied by our own heat capacities. For 19 oxide and nitride films the median was 0.8 too, but that range was 0.5 to 1.6, and it predicted the changes between one laboratory's films no better than assuming none. In–Zn and In–Ga–Zn oxides read 0.45 to 0.75, and no oxide of Hf or Zr could be checked. Other temperatures are nearly unchecked, and the cold values can be much lower still, as Si₃N₄'s was at 100 K.", "numerical_tests": "In tests on three to fourteen oxide cells each, other k-points, a higher cutoff or HSE06 moved the value at 300 K by under 2%. Twice the atoms moved Al₂O₃'s by 2%, and SiO₂'s by −1 ± 8%. VASP's force constants, with our own sum, agreed within 3% in two cells.", "cautions": ["Some of these results are doubtful; see the notes after them."], "at_300_k_w_per_m_k": 0.838, "its_standard_error_over_the_cells": 0.01, "by_cell_at_300_k_w_per_m_k": {"1": 0.852, "2": 0.858, "3": 0.871, "4": 0.823, "5": 0.818, "6": 0.806}, "thermal_diffusivity_at_300_k_mm2_per_s": 0.331, "by_temperature_w_per_m_k": {"100 K": 0.406, "150 K": 0.562, "200 K": 0.683, "250 K": 0.773, "300 K": 0.838, "400 K": 0.92, "500 K": 0.966, "600 K": 0.993}, "notes_on_the_results": {"cautions": ["In cells 1 and 6, the Bragg reflections are near or over our limit for a glass, so there may be some crystalline order."]}}, "minimum_thermal_conductivity": {"method": "Cahill and Pohl's formula, for comparison, with the speeds of sound from Voigt's averages of VASP's r²SCAN+rVV10 elastic constants. For those a learned potential proposed how the ions follow a strain.", "known_error": "For about 75 oxides and nitrides, the value at 300 K was a median 1.0 times the measured one, and 0.7 to 1.6 for eight in ten. Such cells' Young's moduli average about a fifth under the measured ones, so the speeds are probably a tenth low.", "longitudinal_and_transverse_speeds_km_per_s": [4.88, 2.56], "at_300_k_w_per_m_k": 0.94, "at_high_temperature_w_per_m_k": 1.0}, "thermodynamics": {"method": "Our harmonic sums over the same r²SCAN+rVV10 modes of our DFT code, at constant volume.", "known_error": "They weren't checked against measurements. They leave out anharmonicity, expansion, the glass transition and the configurational entropy.", "heat_capacity_j_per_g_k": {"100 K": 0.116, "150 K": 0.172, "200 K": 0.217, "250 K": 0.251, "300 K": 0.276, "400 K": 0.308, "500 K": 0.326, "600 K": 0.337}, "vibrational_entropy_at_300_k_j_per_k_and_mole_of_atoms": 20.0, "zero_point_energy_mev_per_atom": 68.5}, "vibrations": {"method": "Our sums over the same harmonic r²SCAN+rVV10 modes and Allen–Feldman diffusivities of our DFT code, with the cells pooled. A participation ratio is 1 where all atoms share a mode's energy equally.", "known_error": "They weren't checked against measurements. In four cells of various glasses, VASP's wavenumbers agreed within about 5 cm⁻¹ (root mean square). So small a cell describes the lowest band poorly, and overstates a localised mode's participation ratio.", "columns": ["per cent of the modes", "their mean diffusivity in mm²/s", "per cent of the conductivity at 300 K", "their mean participation ratio at Γ", "per cent of the infrared intensity at Γ, by the Born charges of every cell"], "by_wavenumber_per_cm": {"0 to 50": [1.8, 0.773, 5.5, 0.17, 0.2], "50 to 100": [8.2, 0.46, 14.9, 0.24, 0.6], "100 to 150": [10.1, 0.388, 15.3, 0.26, 1.4], "150 to 200": [9.0, 0.337, 11.5, 0.31, 2.5], "200 to 250": [8.0, 0.236, 6.9, 0.34, 6.2], "250 to 300": [6.7, 0.249, 5.8, 0.34, 10.8], "300 to 350": [6.4, 0.295, 6.2, 0.34, 13.8], "350 to 400": [6.6, 0.315, 6.4, 0.33, 16.1], "400 to 450": [7.1, 0.326, 6.6, 0.33, 11.0], "450 to 500": [6.9, 0.31, 5.7, 0.33, 10.5], "500 to 550": [6.7, 0.285, 4.7, 0.31, 9.1], "550 to 600": [5.8, 0.281, 3.6, 0.3, 7.4], "600 to 650": [4.5, 0.276, 2.5, 0.29, 3.5], "650 to 700": [3.6, 0.298, 1.9, 0.28, 2.0], "700 to 750": [3.5, 0.279, 1.6, 0.26, 1.7], "750 to 800": [3.0, 0.188, 0.8, 0.17, 1.4], "800 to 850": [1.7, 0.089, 0.2, 0.09, 0.9], "850 to 900": [0.4, 0.072, 0.0, 0.03, 0.7], "900 to 950": [0.1, 0.02, 0.0, 0.02, 0.2]}}, "dielectric_response": {"method": "Perturbation theory in r²SCAN+rVV10 by our DFT code, on a shifted 2×2×2 mesh, with the ions' part from the harmonic modes at Γ. One soft mode can dominate that part in a cell, so these are medians over every cell.", "known_error": "These weren't themselves checked against measurements. In 356 oxide cells both constants were a median 2% above those of a method in VASP, whose static constant erred by about 25% against measured oxides. That one was 1.6 to 1.8 times too high for five of nine films with much La or Zr, and only 0.4 to 0.6 of the four highest measured constants, those of Nb₂O₅, SrTa₂O₆, LaLuO₃ and a bismuth borate.", "electronic_dielectric_constant": 4.3, "static_dielectric_constant": 19.2, "mean_born_charges_e": {"Al": 3.18, "Hf": 4.96, "O": -2.47}}, "run_times": ["r²SCAN+rVV10 relaxation, perturbation theory with a field and Allen–Feldman sums in our DFT code, 6 runs (99 to 101 atoms): 868 to 1,100 s each on 16 vCPUs (AMD EPYC)."]}